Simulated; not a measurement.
{"formula": "La21Mn8Si7C12", "space_group": "Fm-3m", "property": "relaxed structure and formation energy", "method": {"name": "r²SCAN", "program": "dft", "known_error": "On magnetic metals in our tests, it missed measured formation enthalpies by 0.08 eV per atom and volumes by 2% on average. Its competing phases and elements may have used any of our builds. Put on one zero, their energies agreed within 0.13 meV per atom in nine of ten, but about one magnetic run in fifty ended in another state."}, "notes": ["A learned potential took the relaxation's first steps, and DFT finished it. No distortion of lower symmetry was looked for, except any that an order of spins or orbitals brings, so the crystal may be unstable against one.", "The hull is built from a list of measured and predicted phases of these elements, in the same method. Most of those were relaxed by a learned potential and then loosely by DFT, which in a few left the potential's cell as it was.", "In our tests the cohesive energies of 22 transition metals missed by 0.4 eV per atom on average, and a compound carries its elements' errors in proportion.", "The states at the Fermi level are averaged over about 0.1 eV.", "A label such as La1 counts that element's sites, in the structure's order.", "Our list of phases has no other structure of this formula, so none was compared.", "r²SCAN can give a metal moments that are too large, or that the real one lacks, and can choose the wrong order."], "values": {"formation_energy_eV_per_atom": -0.442, "energy_above_hull_meV_per_atom": 0, "cohesive_energy_eV_per_atom": 5.28, "band_gap_eV": 0.0, "states_at_fermi_level_per_eV_per_atom": 0.45, "unenhanced_sommerfeld_coefficient_mJ_per_K2_per_mol_of_atoms": 1.06, "density_g_per_cm3": 5.79, "volume_Å3_per_atom": 22.11, "magnetic_order": "ferromagnetic", "kind_of_order_is_decided_in_this_method": true, "net_moment_μB_per_formula_unit": 12.23, "dimensions_of_bonding": 3, "is_polar": false, "nearest_neighbours_Å": {"Mn–C": 1.9, "La–C": 2.62, "La–Si": 3.24}, "neighbours": {"La1": "6 Si at 3.36 Å and 8 La at 3.66 Å", "La2": "3 C at 2.76 Å, 3 Mn at 3.20 Å, 3 Si at 3.24 Å and 7 La (1 at 3.66 and 6 at 3.97 Å)", "La3": "2 C at 2.62 Å (83° apart), 2 Mn at 3.20 Å, 3 Si (2 at 3.37 and 1 at 3.77 Å) and 9 La (4 at 3.77, 1 at 3.91 and 4 at 3.97 Å)", "Mn": "3 C at 1.90 Å, 3 Mn at 2.59 Å and 6 La at 3.20 Å", "Si1": "12 La at 3.77 Å [cuboctahedron]", "Si2": "9 La (4 at 3.24, 1 at 3.36 and 4 at 3.37 Å)", "C": "2 Mn at 1.90 Å (86° apart) and 4 La (2 at 2.62 and 2 at 2.76 Å) [CMn₂La₄ octahedron, angles 84 to 97°]"}, "lowest_mixture_of_other_formulas": [{"formula": "La11Mn3C18", "space_group": "R-3", "share_of_atoms": 0.424, "formation_energy_eV_per_atom": -0.378, "structure_is_from": "the Materials Project"}, {"formula": "La5Si3", "space_group": "I4/mcm", "share_of_atoms": 0.389, "formation_energy_eV_per_atom": -0.676, "structure_is_from": "the Materials Project"}, {"formula": "LaMn5", "space_group": "Amm2", "share_of_atoms": 0.152, "formation_energy_eV_per_atom": -0.022, "structure_is_by_analogy": true}, {"formula": "La2C", "space_group": "R-3m", "share_of_atoms": 0.035, "formation_energy_eV_per_atom": -0.223, "structure_is_by_analogy": true}], "energy_above_that_mixture_meV_per_atom": -8}, "structure": {"cell": {"a": 16.192}, "sites": [["La", "4a", 0, 0, 0], ["La", "32f", 0.1304, 0.1304, 0.1304], ["La", "48i", 0.5, 0.1645, 0.1645], ["Mn", "32f", 0.3065, 0.3065, 0.3065], ["Si", "4b", 0.5, 0.5, 0.5], ["Si", "24e", 0.2075, 0, 0], ["C", "48g", 0.1076, 0.25, 0.25]], "relaxed_in": "r²SCAN", "before_relaxation": {"source": "a guess, made by putting other elements into another crystal's structure, and relaxing or resizing it with learned potentials", "space_group": "Fm-3m", "cell": {"a": 16.171}, "sites": [["La", "4a", 0, 0, 0], ["La", "32f", 0.1313, 0.1313, 0.1313], ["La", "48i", 0.5, 0.1663, 0.1663], ["Mn", "32f", 0.3054, 0.3054, 0.3054], ["Si", "4b", 0.5, 0.5, 0.5], ["Si", "24e", 0.2077, 0, 0], ["C", "48g", 0.1054, 0.25, 0.25]]}}, "notes_on_the_results": {"notes": ["Through its 3 C, La2 shares edges with 3 Mn, and corners with 9 La (La–C–La 95 to 165°). Through its 2 C, La3 shares an edge with 1 La, and corners with 4 La (La–C–La 95°) and 4 Mn. Through its 3 C, Mn shares edges with 3 La, and corners with 6 La and 3 Mn (Mn–C–Mn 86°). That count leaves out Si.", "The formation energy is relative to double hcp La, antiferromagnetic δ-Mn (lower in r²SCAN than its usual form), diamond Si and graphite.", "The relaxed crystal is itself among the listed phases, one built by analogy with a form of La₂₁Mn₈Sn₇C₁₂."]}, "run_times": {"relaxation_and_ground_state": ["The learned potential PET-OMat, first guess at the structure, which DFT may not use (48 atoms): 8 s on 4 vCPUs (Intel Xeon).", "r²SCAN single point (48 atoms, 2×2×2 k-mesh, spin-polarised): 75 s on 4 vCPUs (Intel Xeon).", "r²SCAN single point, 16 runs (light settings): from 22 s (48 atoms, 4×4×4 k-mesh) to 3.1 min (96 atoms, 32 k-points, spin-polarised) on 16 vCPUs (Intel Xeon), summing to 28 min.", "r²SCAN relaxation, 6 runs: from 43 s (48 atoms, 108 k-points, spin-polarised, 2 steps) to 7.4 min (96 atoms, 54 k-points, spin-polarised, 2 steps) on 16 vCPUs (Intel Xeon), summing to 17 min.", "r²SCAN single point with band energies (48 atoms, 108 k-points, bands at 20 k-points, spin-polarised): 2.2 min on 16 vCPUs (Intel Xeon).", "Together these used 13 vCPU-hours."]}}